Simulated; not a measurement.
{"formula": "La3Cu4Ga2", "space_group": "C2/m", "property": "orbital make-up of the electronic states", "method": {"name": "r²SCAN, with Löwdin's projections of the states", "program": "our DFT code", "known_error": "In our tests on 61 crystals, our DFT code and VASP agreed within 0.05 eV on a centre and 1 point on a share nine times in ten, but another choice of orbitals often changes a share by 10 to 60% of itself, and typically moves a centre by 0.1 eV, or by 0.3 for an early metal's d and 0.7 for a metal's p."}, "notes": ["Our DFT code projects the states on free atoms' orbitals, made orthogonal by Löwdin's method, and our own script averages over energy, so counts and shares are approximate.", "A shell's centre is the mean energy of the middle 80% of its filled states, over all its element's atoms, and its marks are the means around their 10% and 90% points. Its count includes its share of the bonds, so a formally empty shell has one too.", "Energies are from the Fermi level, and states are counted down to −12 eV, or −17 for La 5d, Ga 4s and Ga 4p. A shell may have gaps between its marks, so its centre is a mean and needn't be a level. Weight in a distant band can pull a mark far out, and the centre too.", "Densities of states are of both spins, and are converged to about 5%, except beside narrow peaks and in dips. Those at the Fermi level are averaged over about 0.1 eV, so beside a steep edge they take in its tail.", "The rest of the states lies in shells that aren't named, such as most elements' outer s, or in no orbital, as between the atoms. Most metals' empty p shells aren't projected on, so their neighbours' counts and shares take in part of that weight.", "The d shell of La is wide enough to take in part of the neighbours' states, so its weight in the filled states and at the Fermi level can be too high.", "The f shell of La is empty in the free atom, so its count is mixed in from other states, and its weight in the filled states and at the Fermi level depends much on the projection."], "values": {"filled_shells": {"La 5d": {"electrons_per_atom": 2.3, "centre_eV": -1.9, "lower_mark_eV": -5.4, "upper_mark_eV": -0.2}, "La 4f": {"electrons_per_atom": 0.2, "centre_eV": -1.63, "lower_mark_eV": -4.0, "upper_mark_eV": -0.2}, "Cu 3d": {"electrons_per_atom": 9.7, "centre_eV": -3.32, "lower_mark_eV": -4.0, "upper_mark_eV": -2.6}, "Ga 4s": {"electrons_per_atom": 1.2, "centre_eV": -6.6, "lower_mark_eV": -8.0, "upper_mark_eV": -2.2}, "Ga 4p": {"electrons_per_atom": 2.6, "centre_eV": -2.32, "lower_mark_eV": -4.9, "upper_mark_eV": -0.4}}, "states_at_the_fermi_level_per_eV_per_atom": 0.75, "mean_states_per_eV_per_atom_in_ranges_from_the_fermi_level": {"−1.5 to 0 eV": 0.6, "−0.3 to 0 eV": 0.67, "0 to 0.3 eV": 0.65, "0 to 1.5 eV": 0.77}, "shares_at_the_fermi_level_percent": {"La 5d": 56, "Ga 4p": 19, "Cu 3d": 7, "La 4f": 5, "Ga 4s": 1, "the rest": 12}, "states_at_the_fermi_level_per_eV_per_atom_of_its_element": {"La 5d": 1.26, "La 4f": 0.11, "Cu 3d": 0.12, "Ga 4s": 0.035, "Ga 4p": 0.66}}, "structure": {"cell": {"a": 10.625, "b": 4.291, "c": 8.386, "beta": 100.37}, "sites": [["La", "2a", 0, 0, 0], ["La", "4i", 0.3722, 0, 0.6229], ["Cu", "4i", 0.0798, 0, 0.6433], ["Cu", "4i", 0.2621, 0, 0.9233], ["Ga", "4i", 0.3231, 0, 0.2223]], "relaxed_in": "r²SCAN", "starting_structure": "a calculated one from the Alexandria database"}, "ground_state": {"method": "r²SCAN", "program": "our DFT code", "energy_above_hull_meV_per_atom": 45, "magnetic_order": "none"}, "notes_on_the_results": {"notes": ["Within 1.5 eV of the Fermi level the density of states, per eV and atom and averaged over about 0.1 eV, is highest (0.90) at +0.55 eV. Within 1.5 eV of the Fermi level it is lowest (0.41) at −1.20 eV.", "The remaining notes are on the crystal's structure and ground state.", "Another structure of this formula, one from Alexandria in space group C2/m too but with its atoms arranged differently, lies 9 meV per atom below the crystal."]}, "run_times": {"this_property": ["Our DFT code, r²SCAN single point with density of states (9 atoms, 405 k-points, 2,312-point k-mesh for the density of states): 76 s on 16 vCPUs (Intel Xeon)."]}}